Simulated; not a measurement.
{"material": "amorphous Al₀.₉La₀.₁O₁.₅ on Ge₇Sn", "family": "amorphous insulators on silicon, germanium and other cubic channels", "design": {"channel": "Ge7Sn", "host": "Al", "guest": "La", "share": 0.1, "nitrogen": 0}, "what": "one cell of amorphous Al₀.₉La₀.₁O₁.₅", "formula": "Al43La5O72", "method": "Quenched from the melt with the learned potential PET-MAD, which also gave the vibrations, and relaxed with its cell in r²SCAN (our DFT code). The gap with vibrations is from one snapshot, so its difference from the gap at rest is noisy. A gap is at Γ. It passes over one filled level for every 20 anions, and up to as many empty ones that are spread over fewer than ten atoms. Our DFT code is version 0.2.0, and VASP is version 6.6.1, in our patched build r10. PET-MAD gives forces in two ways, as the gradient of its energy and by a quicker direct prediction, which needn't agree with it. This cell was quenched with the gradient, and the glasses in the method's own check against measurements with the direct forces. The optical permittivity is from r²SCAN in VASP.", "check_against_measurements": {"summary": "This method failed its check, against internal photoemission from one group on 12 channels and photoemission from seven groups on silicon. Between channels, a change in the insulator's conduction edge over the channel's valence edge was 0.68 eV off (root mean square), where 0.5 was allowed and predicting no change gives 0.70. A change of insulator was 0.69 eV off for electrons, against 0.64, and 0.87 for holes, against 0.92. Without silica, both were about twice as far off as predicting no change. Against internal photoemission, the conduction edges of insulators other than silica lay 0.5 eV too low on silicon, on average, and 0.5 eV too high on germanium. Barriers for holes were 0.7 eV too high on average, and Al₂O₃'s and HfO₂'s on silicon 0.9 to 2.3 eV too high. Nine of the alloy channels weren't compared, SiGe among them. The channel's gap, which the barrier for electrons subtracts, is unchecked, as are the density, the permittivity and the bonds.", "properties": {}}, "caveats": ["By our own rule, a cell is partly crystallised if its cations' strongest Bragg peak is over half a perfect crystal's. Glassy ones have 0.15 to 0.4 of it, and some lie between.", "The hybrid's gaps of these glasses can miss those of real films by about 2 eV either way. Silica's is 9.9 eV against a measured 8.9 (Afanas'ev and Stesmans, 2000)."], "quench_ps": 13.8, "partly_crystallised": false, "density_g_cm3": 3.591, "optical_permittivity_zz": 2.949, "gap_ev": {"r2scan": 4.374, "hse06": 5.462, "dielectric_dependent_pbe0": 7.086, "dielectric_dependent_pbe0_with_vibrations": 6.682}, "cations": {"Al": {"anions_around": 4.558, "median_bond_angstrom": 1.809}, "La": {"anions_around": 7.2, "median_bond_angstrom": 2.521}}, "largest_force_left_ev_angstrom": 0.019, "structure_from_learned_potential": {"lattice_angstrom": [[11.192, 0.0, 0.0], [0.0, 11.192, 0.0], [0.0, 0.0, 11.192]], "sites_fractional": [["O", 0.8553, 0.5564, 0.8246], ["O", 0.6758, 0.8994, 0.1658], ["O", 0.8389, 0.0831, 0.8897], ["O", 0.9283, 0.755, 0.7459], ["O", 0.71, 0.3953, 0.0355], ["O", 0.1681, 0.1539, 0.9312], ["O", 0.3019, 0.0022, 0.5159], ["Al", 0.2145, 0.8715, 0.5554], ["La", 0.4508, 0.1223, 0.6566], ["O", 0.3856, 0.9918, 0.0914], ["O", 0.64, 0.7212, 0.3882], ["O", 0.0931, 0.1865, 0.1513], ["O", 0.8403, 0.3191, 0.6782], ["O", 0.9264, 0.3376, 0.9296], ["Al", 0.279, 0.8711, 0.0848], ["O", 0.1378, 0.9299, 0.1199], ["Al", 0.6459, 0.2458, 0.0737], ["Al", 0.0659, 0.7989, 0.8036], ["La", 0.9813, 0.7064, 0.2218], ["La", 0.0856, 0.4054, 0.5181], ["O", 0.4978, 0.4999, 0.9336], ["Al", 0.5532, 0.983, 0.0976], ["Al", 0.6173, 0.3925, 0.902], ["Al", 0.9434, 0.9562, 0.4503], ["Al", 0.6796, 0.0965, 0.8576], ["La", 0.548, 0.6937, 0.6055], ["Al", 0.5591, 0.8617, 0.8407], ["O", 0.1824, 0.8109, 0.4119], ["O", 0.1127, 0.3954, 0.0768], ["Al", 0.1546, 0.2093, 0.7797], ["Al", 0.1883, 0.2657, 0.0355], ["Al", 0.2921, 0.3738, 0.2513], ["O", 0.1621, 0.3588, 0.734], ["O", 0.6765, 0.2487, 0.2264], ["Al", 0.7109, 0.7805, 0.0596], ["La", 0.0604, 0.5109, 0.9023], ["Al", 0.1959, 0.005, 0.8754], ["O", 0.9023, 0.8768, 0.3164], ["O", 0.351, 0.4805, 0.1483], ["O", 0.5134, 0.0879, 0.233], ["Al", 0.0202, 0.1109, 0.605], ["O", 0.8908, 0.3457, 0.1957], ["Al", 0.0449, 0.3287, 0.2022], ["O", 0.9414, 0.5556, 0.0677], ["O", 0.1362, 0.7029, 0.9054], ["Al", 0.3916, 0.493, 0.444], ["O", 0.6396, 0.4631, 0.7517], ["O", 0.0473, 0.9413, 0.8738], ["O", 0.0448, 0.0475, 0.3451], ["Al", 0.367, 0.1178, 0.1827], ["Al", 0.4055, 0.0204, 0.3935], ["O", 0.4139, 0.3403, 0.7125], ["Al", 0.8008, 0.9606, 0.2345], ["Al", 0.3011, 0.4237, 0.7767], ["O", 0.9066, 0.0113, 0.1219], ["O", 0.4601, 0.7447, 0.8055], ["O", 0.5456, 0.0143, 0.8146], ["O", 0.6988, 0.2542, 0.8579], ["Al", 0.6135, 0.8756, 0.3962], ["O", 0.3681, 0.679, 0.0085], ["O", 0.2841, 0.5828, 0.7668], ["Al", 0.0531, 0.0398, 0.188], ["Al", 0.1744, 0.0769, 0.432], ["O", 0.3426, 0.7427, 0.5496], ["O", 0.8011, 0.5783, 0.5898], ["O", 0.6407, 0.0931, 0.0217], ["O", 0.7187, 0.498, 0.3248], ["Al", 0.405, 0.4018, 0.021], ["Al", 0.6612, 0.6327, 0.2595], ["O", 0.8398, 0.8271, 0.9671], ["O", 0.4539, 0.8752, 0.3622], ["O", 0.6955, 0.815, 0.7581], ["O", 0.0781, 0.9698, 0.5534], ["O", 0.8629, 0.8516, 0.5529], ["Al", 0.3871, 0.6342, 0.173], ["O", 0.2821, 0.3712, 0.9273], ["O", 0.1448, 0.3801, 0.3108], ["Al", 0.826, 0.5376, 0.4364], ["O", 0.5175, 0.4997, 0.5389], ["Al", 0.7425, 0.9186, 0.6374], ["O", 0.0056, 0.1717, 0.7465], ["O", 0.3018, 0.7666, 0.2041], ["Al", 0.8626, 0.4197, 0.0538], ["O", 0.8968, 0.3993, 0.4254], ["O", 0.2816, 0.8813, 0.9205], ["O", 0.78, 0.6972, 0.1783], ["Al", 0.6224, 0.15, 0.3464], ["O", 0.727, 0.2399, 0.4313], ["Al", 0.8044, 0.7123, 0.8459], ["O", 0.2853, 0.0881, 0.3128], ["O", 0.389, 0.6159, 0.3412], ["Al", 0.7813, 0.3406, 0.3179], ["O", 0.7047, 0.0068, 0.3551], ["Al", 0.7936, 0.4708, 0.711], ["O", 0.8867, 0.0954, 0.528], ["O", 0.244, 0.0825, 0.7425], ["O", 0.547, 0.6435, 0.1466], ["O", 0.0658, 0.6128, 0.6129], ["O", 0.3175, 0.2585, 0.1351], ["O", 0.7304, 0.0691, 0.6885], ["O", 0.6091, 0.2531, 0.622], ["Al", 0.9136, 0.9692, 0.9634], ["Al", 0.546, 0.3894, 0.6455], ["Al", 0.2259, 0.6417, 0.6232], ["Al", 0.3002, 0.7219, 0.8681], ["O", 0.13, 0.1959, 0.5277], ["Al", 0.7576, 0.1988, 0.5833], ["O", 0.9316, 0.6505, 0.4164], ["O", 0.186, 0.8, 0.697], ["Al", 0.328, 0.7626, 0.3709], ["O", 0.3856, 0.3588, 0.37], ["O", 0.2654, 0.5123, 0.5361], ["O", 0.61, 0.8905, 0.5542], ["Al", 0.9289, 0.6977, 0.5839], ["Al", 0.8695, 0.2349, 0.8255], ["O", 0.5655, 0.8502, 0.9963], ["O", 0.5102, 0.1131, 0.457], ["Al", 0.5244, 0.6509, 0.9753], ["O", 0.5147, 0.2929, 0.001], ["O", 0.6798, 0.6687, 0.9438]]}, "structure_after_r2scan": {"lattice_angstrom": [[11.369, 0.092, 0.323], [0.092, 10.873, -0.076], [0.323, -0.076, 11.257]], "sites_fractional": [["O", 0.8498, 0.5495, 0.8149], ["O", 0.6776, 0.9067, 0.1584], ["O", 0.8329, 0.085, 0.8996], ["O", 0.9326, 0.7556, 0.7505], ["O", 0.7089, 0.4023, 0.0391], ["O", 0.1846, 0.156, 0.9076], ["O", 0.2888, 0.0142, 0.4994], ["Al", 0.1999, 0.9101, 0.5877], ["La", 0.4522, 0.1016, 0.6535], ["O", 0.3872, 0.9853, 0.0937], ["O", 0.6432, 0.7276, 0.3983], ["O", 0.0984, 0.1727, 0.1373], ["O", 0.8396, 0.3133, 0.6684], ["O", 0.9231, 0.3343, 0.9226], ["Al", 0.2874, 0.854, 0.0911], ["O", 0.1361, 0.8969, 0.1278], ["Al", 0.6397, 0.2546, 0.0779], ["Al", 0.0649, 0.7933, 0.8121], ["La", 0.9797, 0.7015, 0.1998], ["La", 0.0856, 0.4237, 0.505], ["O", 0.4958, 0.5152, 0.937], ["Al", 0.5522, 0.9833, 0.1003], ["Al", 0.62, 0.4069, 0.9076], ["Al", 0.9422, 0.9507, 0.4464], ["Al", 0.6785, 0.1021, 0.8599], ["La", 0.5651, 0.6752, 0.6146], ["Al", 0.5631, 0.8625, 0.8425], ["O", 0.2069, 0.7807, 0.4815], ["O", 0.1025, 0.391, 0.0624], ["Al", 0.1493, 0.1971, 0.7582], ["Al", 0.1943, 0.2677, 0.0187], ["Al", 0.2877, 0.3765, 0.2455], ["O", 0.1641, 0.3535, 0.7298], ["O", 0.6733, 0.253, 0.2277], ["Al", 0.7096, 0.7743, 0.0618], ["La", 0.0532, 0.5052, 0.8828], ["Al", 0.1921, 0.996, 0.8695], ["O", 0.8971, 0.8741, 0.3169], ["O", 0.344, 0.4926, 0.1496], ["O", 0.5042, 0.0923, 0.2351], ["Al", 0.9998, 0.1209, 0.5943], ["O", 0.8897, 0.3384, 0.1885], ["Al", 0.0429, 0.3203, 0.1905], ["O", 0.9338, 0.5571, 0.0567], ["O", 0.1345, 0.6977, 0.9125], ["Al", 0.3993, 0.4846, 0.4446], ["O", 0.6345, 0.4632, 0.7444], ["O", 0.045, 0.9403, 0.8853], ["O", 0.0527, 0.0348, 0.3409], ["Al", 0.3656, 0.1236, 0.1721], ["Al", 0.4028, 0.0364, 0.3798], ["O", 0.4092, 0.3267, 0.7077], ["Al", 0.7958, 0.9545, 0.2369], ["Al", 0.2985, 0.423, 0.7683], ["O", 0.9091, 0.0044, 0.1259], ["O", 0.4671, 0.7405, 0.8199], ["O", 0.5511, 0.0178, 0.8149], ["O", 0.7005, 0.2634, 0.8575], ["Al", 0.6088, 0.8842, 0.4168], ["O", 0.3613, 0.7028, 0.0266], ["O", 0.287, 0.5863, 0.7621], ["Al", 0.0558, 0.0244, 0.1835], ["Al", 0.1712, 0.0898, 0.4194], ["O", 0.3886, 0.7243, 0.5637], ["O", 0.8064, 0.5791, 0.5859], ["O", 0.6293, 0.1001, 0.0208], ["O", 0.7251, 0.5037, 0.3269], ["Al", 0.3994, 0.4136, 0.0171], ["Al", 0.6579, 0.6379, 0.2661], ["O", 0.8377, 0.823, 0.9676], ["O", 0.4588, 0.8851, 0.378], ["O", 0.7004, 0.811, 0.762], ["O", 0.0606, 0.9724, 0.5552], ["O", 0.8637, 0.8459, 0.5539], ["Al", 0.3932, 0.6419, 0.1908], ["O", 0.2854, 0.3814, 0.9223], ["O", 0.1382, 0.3781, 0.296], ["Al", 0.8344, 0.5412, 0.4303], ["O", 0.521, 0.478, 0.5353], ["Al", 0.7466, 0.9169, 0.6446], ["O", 0.0002, 0.1661, 0.742], ["O", 0.3103, 0.7765, 0.2363], ["Al", 0.8605, 0.4155, 0.0505], ["O", 0.8979, 0.3944, 0.4159], ["O", 0.2828, 0.8834, 0.921], ["O", 0.7774, 0.7, 0.1813], ["Al", 0.6167, 0.1581, 0.3478], ["O", 0.7172, 0.2468, 0.4333], ["Al", 0.8044, 0.7096, 0.8463], ["O", 0.2825, 0.1038, 0.3039], ["O", 0.4096, 0.6134, 0.3488], ["Al", 0.7814, 0.3409, 0.3171], ["O", 0.6954, 0.0092, 0.3555], ["Al", 0.7896, 0.4669, 0.7024], ["O", 0.8785, 0.0973, 0.5107], ["O", 0.2242, 0.0497, 0.7183], ["O", 0.5497, 0.6545, 0.152], ["O", 0.0706, 0.6132, 0.6209], ["O", 0.3139, 0.2643, 0.121], ["O", 0.752, 0.0692, 0.6983], ["O", 0.6085, 0.2314, 0.634], ["Al", 0.9066, 0.969, 0.968], ["Al", 0.5451, 0.3747, 0.6479], ["Al", 0.2336, 0.6604, 0.6083], ["Al", 0.2993, 0.7207, 0.8702], ["O", 0.1143, 0.2041, 0.5213], ["Al", 0.7561, 0.1952, 0.5793], ["O", 0.9516, 0.6433, 0.4155], ["O", 0.1911, 0.8066, 0.7102], ["Al", 0.3493, 0.7621, 0.4021], ["O", 0.3786, 0.3552, 0.3582], ["O", 0.2678, 0.5145, 0.5305], ["O", 0.6113, 0.9049, 0.5723], ["Al", 0.9372, 0.6966, 0.5861], ["Al", 0.8647, 0.2312, 0.8219], ["O", 0.5662, 0.8478, 0.9973], ["O", 0.4997, 0.1257, 0.4558], ["Al", 0.521, 0.6704, 0.9777], ["O", 0.5154, 0.3066, 0.0061], ["O", 0.6808, 0.6624, 0.946]]}, "run_times": ["r²SCAN and HSE06 on the channel's crystal in our DFT code (8 atoms): 55 s on 16 vCPUs (Intel Xeon).", "melt and quench of the insulator on the channel with PET-MAD, 10 runs (254 atoms): 532 to 3,785 s each on 16 vCPUs (AMD EPYC, Intel Xeon).", "r²SCAN relaxation of the stack in our DFT code, 10 runs (254 atoms): 186 to 644 s each on 16 vCPUs (AMD EPYC, Intel Xeon).", "melt, quench and vibrations of the glass with PET-MAD, on its energy's gradient, 6 runs (120 atoms): 4,517 to 4,738 s each on 4 vCPUs (AMD EPYC).", "r²SCAN relaxation of the glass in our DFT code, 6 runs (120 atoms): 116 to 325 s each on 16 vCPUs (AMD EPYC, Intel Xeon).", "levels of the glass in our DFT code, once with HSE06 and twice with dielectric-dependent PBE0, 6 runs (120 atoms): 191 to 395 s each on 16 vCPUs (AMD EPYC, Intel Xeon)."]}